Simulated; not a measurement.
{"formula": "V2RhIr", "space_group": "P4/mmm", "property": "orbital make-up of the electronic states", "method": {"name": "r²SCAN, with Löwdin's projections of the states", "program": "our DFT code", "known_error": "In our tests on 61 crystals, our DFT code and VASP agreed within 0.05 eV on a centre and 1 point on a share nine times in ten, but another choice of orbitals often changes a share by 10 to 60% of itself, and typically moves a centre by 0.1 eV, or by 0.3 for an early metal's d and 0.7 for a metal's p."}, "notes": ["Our DFT code projects the states on free atoms' orbitals, made orthogonal by Löwdin's method, and our own script averages over energy, so counts and shares are approximate.", "A shell's centre is the mean energy of the middle 80% of its filled states, over all its element's atoms, and its marks are the means around their 10% and 90% points. Its count includes its share of the bonds, so a formally empty shell has one too.", "Energies are from the Fermi level, and states are counted down to −12 eV, or −17 for V 3d. A shell may have gaps between its marks, so its centre is a mean and needn't be a level. Weight in a distant band can pull a mark far out, and the centre too.", "Densities of states are of both spins, and are converged to about 5%, except beside narrow peaks and in dips. Those at the Fermi level are averaged over about 0.1 eV, so beside a steep edge they take in its tail.", "The rest of the states lies in shells that aren't named, such as most elements' outer s, or in no orbital, as between the atoms. Most metals' empty p shells aren't projected on, so their neighbours' counts and shares take in part of that weight.", "These states are calculated without spin–orbit coupling, which would split Ir 5d."], "caution": "The crystal's structure or ground state is in some doubt; see the notes after the results.", "values": {"filled_shells": {"V 3d": {"electrons_per_atom": 3.8, "centre_eV": -2.07, "lower_mark_eV": -4.9, "upper_mark_eV": -0.3}, "Rh 4d": {"electrons_per_atom": 8.2, "centre_eV": -3.27, "lower_mark_eV": -5.2, "upper_mark_eV": -1.2}, "Ir 5d": {"electrons_per_atom": 7.9, "centre_eV": -3.52, "lower_mark_eV": -5.3, "upper_mark_eV": -1.2}}, "states_at_the_fermi_level_per_eV_per_atom": 0.82, "mean_states_per_eV_per_atom_in_ranges_from_the_fermi_level": {"−1.5 to 0 eV": 1.05, "−0.3 to 0 eV": 0.92, "0 to 0.3 eV": 0.93, "0 to 1.5 eV": 1.08}, "shares_at_the_fermi_level_percent": {"V 3d": 69, "Rh 4d": 11, "Ir 5d": 10, "the rest": 10}, "states_at_the_fermi_level_per_eV_per_atom_of_its_element": {"V 3d": 1.13, "Rh 4d": 0.36, "Ir 5d": 0.33}}, "structure": {"cell": {"a": 3.872, "c": 3.623}, "sites": [["V", "2e", 0, 0.5, 0.5], ["Rh", "1a", 0, 0, 0], ["Ir", "1c", 0.5, 0.5, 0]], "relaxed_in": "r²SCAN", "starting_structure": "a calculated one from the Alexandria database"}, "ground_state": {"method": "r²SCAN", "program": "our DFT code", "energy_above_hull_meV_per_atom": 41, "magnetic_order": "antiferromagnetic"}, "notes_on_the_results": {"notes": ["Within 1.5 eV of the Fermi level the density of states, per eV and atom and averaged over about 0.1 eV, is highest (1.69) at the upper end of that range. Within 1.5 eV of the Fermi level it is lowest (0.63) at +0.70 eV.", "The remaining notes are on the crystal's structure and ground state.", "DFT often gives a metal weak moments that the real one lacks, so this one's may not be real.", "In its magnetic order, a distortion strains the crystal by up to 0.3%, which is averaged out in the structure that is given."]}, "run_times": {"this_property": ["Our DFT code, r²SCAN single point with density of states (16 atoms, 280 k-points, 1,296-point k-mesh for the density of states, spin-polarised): 4.5 min on 16 vCPUs (Intel Xeon)."]}}